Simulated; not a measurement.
{"formula": "MnTi2(PO4)3", "space_group": "R-3c", "property": "relaxed structure and formation energy", "method": {"name": "r²SCAN+U (U = 1.7 eV on Mn and 1.4 eV on Ti)", "program": "dft", "known_error": "On oxides and halides with a U in our tests, it missed measured formation enthalpies by 0.03 eV per atom and volumes by 1% on average. Its competing phases and elements may have used any of our builds. Put on one zero, their energies agreed within 0.13 meV per atom in nine of ten, but about one magnetic run in fifty ended in another state."}, "notes": ["A learned potential took the relaxation's first steps, and DFT finished it. No distortion of lower symmetry was looked for, except any that an order of spins or orbitals brings, so the crystal may be unstable against one.", "The hull is built from a list of measured and predicted phases of these elements, in the same method. Most of those were relaxed by a learned potential and then loosely by DFT, which in a few left the potential's cell as it was.", "The energies of the metals with a U, and of O₂, F₂ and Cl₂, each have a shift that is fitted to measured formation enthalpies.", "A label such as O1 counts that element's sites, in the structure's order.", "Through its 6 O, Mn shares faces with 2 Ti, and corners with 6 P. Through its 6 O, Ti shares a face with 1 Mn, and corners with 6 P. Through its 4 O, P shares corners with 2 Mn and 4 Ti.", "The formation energy is relative to Mn's fitted energy, Ti's fitted energy, black P (measured enthalpies usually start from red P or else from white P, which lies higher) and O₂'s fitted energy.", "Our list of phases has no other structure of this formula, so none was compared.", "The relaxed crystal is itself among the listed phases, one from the Materials Project.", "In our tests on oxides, the gap in r²SCAN with a U missed measured ones by 0.5 eV on average, and was about as often too wide as too narrow.", "r²SCAN+U can choose the wrong magnetic order, or give one to a crystal that really has none."], "caution": "Some of these results are doubtful; see the notes after them.", "values": {"formation_energy_eV_per_atom": -2.759, "energy_above_hull_meV_per_atom": 1, "band_gap_eV": 0.22, "gap_is_direct": true, "least_direct_gap_eV": 0.22, "density_g_per_cm3": 3.22, "volume_Å3_per_atom": 12.48, "magnetic_order": "ferrimagnetic", "kind_of_order_is_decided_in_this_method": false, "net_moment_μB_per_formula_unit": 4.0, "dimensions_of_bonding": 3, "is_polar": false, "nearest_neighbours_Å": {"P–O": 1.53, "Ti–O": 1.92, "Mn–O": 2.23}, "neighbours": {"Mn": "6 O at 2.23 Å", "Ti": "6 O (3 at 1.92 and 3 at 2.06 Å) [TiO₆ octahedron, angles 80 to 97°]", "P": "4 O (2 at 1.53 and 2 at 1.54 Å)", "O1": "1 P at 1.53 Å and 1 Ti at 1.92 Å (P–O–Ti 154°)", "O2": "1 P at 1.54 Å, 1 Ti at 2.06 Å and 1 Mn at 2.23 Å"}, "shortest_distances_of_other_pairs_Å": {"Mn–Ti": 3.03}, "lowest_mixture_of_other_formulas": [{"formula": "MnTi4(PO4)6", "space_group": "R-3", "share_of_atoms": 0.389, "formation_energy_eV_per_atom": -2.8, "structure_is_from": "the Materials Project"}, {"formula": "TiPO4", "space_group": "Cmcm", "share_of_atoms": 0.333, "formation_energy_eV_per_atom": -2.883, "structure_is_from": "the Materials Project"}, {"formula": "Mn2P2O7", "space_group": "C2/m", "share_of_atoms": 0.244, "formation_energy_eV_per_atom": -2.459}, {"formula": "TiO2", "space_group": "I4_1/amd", "share_of_atoms": 0.033, "formation_energy_eV_per_atom": -3.301, "structure_is_from": "the Materials Project"}], "energy_above_that_mixture_meV_per_atom": 1}, "structure": {"cell": {"a": 8.623, "c": 20.936}, "sites": [["Mn", "6b", 0, 0, 0], ["Ti", "12c", 0, 0, 0.1445], ["P", "18e", 0.2934, 0, 0.25], ["O", "36f", -0.003, 0.1914, 0.1901], ["O", "36f", 0.0196, 0.1856, 0.9219]], "relaxed_in": "r²SCAN+U (U = 1.7 eV on Mn and 1.4 eV on Ti)", "before_relaxation": {"source": "a calculated one from the Materials Project", "space_group": "R-3c", "cell": {"a": 8.678, "c": 21.228}, "sites": [["Mn", "6b", 0, 0, 0], ["Ti", "12c", 0, 0, 0.1454], ["P", "18e", 0.2934, 0, 0.25], ["O", "36f", 0.0005, 0.1932, 0.1902], ["O", "36f", 0.0202, 0.1852, 0.9212]]}}, "notes_on_the_results": {"notes": ["The TiO₂ in the mixture lies 8 meV per atom below its usual form, which is in space group P4_2/mnm (COD 9001681).", "The magnetic order is undecided, since the lowest states are too close to rank with confidence.", "Occupations of the d shells' natural orbitals, out of 1 for each spin, with U = 1.7 eV on Mn and 1.4 eV on Ti: Mn, majority 1.00 × 2, 0.99 × 3 and minority 0.07 × 2, 0.03, 0.02 × 2; Ti, majority 0.58, 0.24 × 2, 0.14 × 2 and minority 0.23 × 2, 0.13 × 2, 0.09.", "The electrons with a U may settle in several states, and this is the lowest that a search found in this cell.", "The band gap is direct, at a point near k = (0.01, 0, 0.93). Both edges of the gap belong to the minority spin. Here k is in the reciprocal axes of the conventional cell."]}, "run_times": {"relaxation_and_ground_state": ["The learned potential PET-OMat, first guess at the structure, which DFT may not use (36 atoms): 12 s on 4 vCPUs (AMD EPYC).", "r²SCAN+U single point, 4 runs (36 atoms, spin-polarised): from 21 s (16 k-points, light settings) to 32 s (3×3×3 k-mesh) on 4 vCPUs (AMD EPYC), summing to 1.8 min.", "r²SCAN+U single point, 15 runs (spin-polarised): from 11 s (36 atoms, 50 k-points, light settings) to 1.9 min (72 atoms, 32 k-points, light settings) on 16 vCPUs, summing to 9.6 min.", "r²SCAN+U search for the lowest filling of the orbitals, 2 runs (36 atoms, 9 k-points, spin-polarised, light settings): 24 s to 3.6 min each on 4 vCPUs (AMD EPYC).", "r²SCAN+U relaxation, 3 runs (spin-polarised, 6 steps): from 21 s (36 atoms, 50 k-points) to 74 s (72 atoms, 24 k-points) on 16 vCPUs (AMD EPYC), summing to 2.0 min.", "r²SCAN+U single point with band energies, 3 runs (36 atoms, 108 k-points, spin-polarised): from 22 s (bands at 26 k-points) to 56 s (bands at 62 k-points) on 16 vCPUs (AMD EPYC), summing to 2.0 min.", "Together these used 4.0 vCPU-hours."]}}